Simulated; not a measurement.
{"formula": "Hf2CBi", "space_group": "P6_3/mmc", "property": "plasma frequency and Fermi velocity", "method": {"name": "r²SCAN", "program": "The DFT code and BoltzTraP2 26.3.1", "known_error": "In our tests on 28 metals, its plasma frequencies missed the measured ones by 13% in the median and were mostly too high, most of all in the magnets Fe and FeSn, at 1.7 and 2.6 times the measured."}, "notes": ["BoltzTraP2 interpolated the bands from 5070 irreducible k-points. The sums over the Fermi surface are at 300 K, without spin–orbit coupling. The plasma frequency is Drude's, unscreened. All electrons are taken to have one mean free path λ, which isn't calculated. Correlations that make electrons heavier are left out."], "structure": {"cell": {"a": 3.443, "c": 14.135}, "sites": [["Hf", "4f", "1/3", "2/3", 0.5824], ["C", "2a", 0, 0, 0], ["Bi", "2c", "1/3", "2/3", 0.25]], "relaxed_in": "r²SCAN", "starting_structure": "a calculated one, made by putting other elements into a structure from the Materials Project or the Crystallography Open Database and relaxing it with the learned potential PET-OMat"}, "values": {"plasma_frequency_eV": 5.7, "rms_fermi_velocity_1e5_m_per_s": 7.44, "resistivity_times_mean_free_path_1e-16_ohm_m2": 11.6, "lowest_plasma_frequency_eV": 3.47, "highest_plasma_frequency_eV": 6.54, "resistivity_times_mean_free_path_along_best_axis_1e-16_ohm_m2": 8.72, "resistivity_times_mean_free_path_along_worst_axis_1e-16_ohm_m2": 33.0}, "ground_state": {"method": "r²SCAN", "program": "dft", "energy_above_hull_meV_per_atom": 28, "magnetic_order": "none"}, "notes_on_the_results": {"notes": ["The plasma frequency is 6.54 eV in the ab plane and 3.47 along c, with a root mean square of 5.70. On their own k-mesh, these sums have 0.41 states per eV and atom at the Fermi level.", "The resistivity times λ is 8.72 × 10⁻¹⁶ Ω m² in the ab plane and 33.0 along c, with a harmonic mean of 11.6."]}, "run_times": {"this_property": ["r²SCAN single point with band energies, 2 runs (8 atoms, 432 k-points): 15 s (bands at 72 k-points) and 22 s (bands at 120 k-points) on 4 vCPUs (AMD EPYC).", "r²SCAN single point with band energies, 11 runs (8 atoms, 432 k-points): from 12 s (bands at 300 k-points) to 35 s (bands at 1,827 k-points) on 16 vCPUs (AMD EPYC), summing to 4.0 min.", "BoltzTraP2, band interpolation and Boltzmann transport, 5 runs (8 atoms, 8 bands): from 9 s (300 irreducible k-points) to 34 s (1,827 irreducible k-points) on 4 vCPUs (AMD EPYC), summing to 85 s.", "BoltzTraP2, band interpolation and Boltzmann transport (8 atoms, 8 bands, 5,070 irreducible k-points): 2.5 min on 32 vCPUs (Intel Xeon).", "Together these used 2.5 vCPU-hours."]}}